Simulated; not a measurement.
{"formula": "Ni5Pt4", "space_group": "I4/mmm", "property": "relaxed structure and formation energy", "method": {"name": "r²SCAN", "program": "dft", "known_error": "On magnetic metals in our tests, it missed measured formation enthalpies by 0.08 eV per atom and volumes by 2% on average. Its competing phases and elements may have used any of our builds. Put on one zero, their energies agreed within 0.13 meV per atom in nine of ten, but about one magnetic run in fifty ended in another state."}, "notes": ["A learned potential took the relaxation's first steps, and DFT finished it. No distortion of lower symmetry was looked for, except any that an order of spins or orbitals brings, so the crystal may be unstable against one.", "The values with spin–orbit coupling rest on a further run, with no atom moved and the spins started along c. All the others leave it out.", "The hull is built from a list of measured and predicted phases of these elements, in the same method. Most of those were relaxed by a learned potential and then loosely by DFT, which in a few left the potential's cell as it was.", "In our tests the cohesive energies of 22 transition metals missed by 0.4 eV per atom on average, and a compound carries its elements' errors in proportion.", "The states at the Fermi level are averaged over about 0.1 eV.", "A label such as Ni1 counts that element's sites, in the structure's order.", "The formation energy is relative to ferromagnetic fcc Ni and fcc Pt.", "r²SCAN can give a metal moments that are too large, or that the real one lacks, and can choose the wrong order."], "structure": {"cell": {"a": 7.957, "c": 3.681}, "sites": [["Ni", "2a", 0, 0, 0], ["Ni", "8i", 0.342, 0, 0], ["Pt", "8h", 0.3337, 0.3337, 0]], "relaxed_in": "r²SCAN", "before_relaxation": {"source": "a calculated one from the Alexandria database", "space_group": "I4/mmm", "cell": {"a": 8.033, "c": 3.697}, "sites": [["Ni", "2a", 0, 0, 0], ["Ni", "8i", 0.3415, 0, 0], ["Pt", "8h", 0.3338, 0.3338, 0]]}}, "values": {"formation_energy_eV_per_atom": -0.065, "energy_above_hull_meV_per_atom": 57, "cohesive_energy_eV_per_atom": 5.17, "band_gap_eV": 0.0, "states_at_fermi_level_per_eV_per_atom": 1.02, "unenhanced_sommerfeld_coefficient_mJ_per_K2_per_mol_of_atoms": 2.41, "density_g_per_cm3": 15.3, "volume_Å3_per_atom": 12.95, "magnetic_order": "ferromagnetic", "kind_of_order_is_decided_in_this_method": true, "net_moment_μB_per_formula_unit": 5.69, "formation_energy_with_spin_orbit_eV_per_atom": -0.06, "band_gap_with_spin_orbit_eV": 0.0, "states_at_fermi_level_with_spin_orbit_per_eV_per_atom": 1.09, "dimensions_of_bonding": 3, "is_polar": false, "nearest_neighbours_Å": {"Ni–Ni": 2.51, "Ni–Pt": 2.62}, "neighbours": {"Ni1": "8 Pt at 2.62 Å and 4 Ni at 2.72 Å [cuboctahedron]", "Ni2": "6 Ni (1 at 2.51, 4 at 2.56 and 1 at 2.72 Å) and 6 Pt at 2.66 Å [cuboctahedron]", "Pt": "8 Ni (2 at 2.62 and 6 at 2.66 Å) and 4 Pt (2 at 2.63 and 2 at 2.65 Å) [cuboctahedron]"}, "lowest_mixture_of_other_formulas": [{"formula": "NiPt", "space_group": "P4/mmm", "share_of_atoms": 0.778, "formation_energy_eV_per_atom": -0.132, "structure_is_from": "the Materials Project"}, {"formula": "Ni3Pt", "space_group": "Pm-3m", "share_of_atoms": 0.222, "formation_energy_eV_per_atom": -0.09, "structure_is_from": "the Materials Project"}], "energy_above_that_mixture_meV_per_atom": 57}, "notes_on_the_results": {"notes": ["Another structure of this formula, one from Alexandria in space group I4/mmm too but with its atoms arranged differently, lies 33 meV per atom below the crystal. That structure has a formation energy of −0.098 eV per atom and 12.9 Å³ per atom, and is listed with 9 atoms in its primitive cell. On its own mesh of k-points, that structure's gap is zero in r²SCAN."]}, "run_times": {"relaxation_and_ground_state": ["The learned potential PET-OMat, first guess at the structure, which DFT may not use (9 atoms): 7 s on 4 vCPUs (AMD EPYC).", "r²SCAN single point, 12 runs: from 8 s (9 atoms, 81 k-points, spin-polarised) to 53 s (9 atoms, 320 k-points, spin-polarised, light settings) on 4 vCPUs (AMD EPYC), summing to 5.0 min.", "r²SCAN single point, 4 runs (spin-polarised): from 15 s (9 atoms, 1,029 k-points) to 24 s (36 atoms, 96 k-points, light settings) on 16 vCPUs (AMD EPYC), summing to 78 s.", "r²SCAN relaxation, 3 runs (spin-polarised): from 12 s (9 atoms, 320 k-points, 4 steps) to 23 s (9 atoms, 1,029 k-points, 4 steps) on 16 vCPUs (AMD EPYC), summing to 55 s.", "r²SCAN single point with band energies (9 atoms, 1,029 k-points, bands at 229 k-points, spin-polarised): 25 s on 16 vCPUs (AMD EPYC).", "r²SCAN single point with density of states (9 atoms, 192 k-points, 1,536-point k-mesh for the density of states, spin-polarised): 17 s on 16 vCPUs (AMD EPYC).", "r²SCAN+SOC single point with density of states (9 atoms, 192 k-points, 1,536-point k-mesh for the density of states): 34 s on 16 vCPUs (AMD EPYC).", "Together these used 76 vCPU-minutes."]}}